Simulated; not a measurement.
{"formula": "NaCdVO4", "space_group": "Cmcm", "property": "band gap under pressure", "method": {"name": "r²SCAN, from cells of slightly less and more volume with the shape and atoms relaxed, at 0 K", "program": "dft", "known_error": "In our tests of r²SCAN on nine mostly stiff crystals without moments, the gap's dE/d ln V was on average 1.0 eV from the measured one and its dE/dP 7 meV per GPa, though a soft crystal's error per GPa can be many times that."}, "notes": ["The remaining notes are on the crystal's structure and ground state.", "In a chromate or an alkali metal's vanadate, the gap in r²SCAN can be too wide, as four were by 15 to 23% in our tests."], "caution": "The crystal's structure or ground state is in some doubt; see the notes after the results.", "values": {"gap_slope_with_pressure_meV_per_GPa": 18.5, "gap_slope_with_log_volume_eV": -1.06, "least_direct_gap_slope_with_log_volume_eV": -1.45, "hydrostatic_bulk_modulus_GPa": 57.1}, "structure": {"cell": {"a": 6.035, "b": 9.282, "c": 6.791}, "sites": [["Na", "4a", 0, 0, 0], ["Cd", "4c", 0, 0.3205, 0.25], ["V", "4c", 0, 0.6402, 0.25], ["O", "8f", 0, 0.2508, 0.5458], ["O", "8g", 0.2263, 0.5294, 0.25]], "relaxed_in": "r²SCAN", "starting_structure": "a calculated one from the Materials Project"}, "ground_state": {"method": "r²SCAN", "program": "dft", "energy_above_hull_meV_per_atom": 63, "band_gap_eV": 3.22, "magnetic_order": "none"}, "notes_on_the_results": {"notes": ["With 2% less and more volume (steps of 0.02 in ln V), and the shape and atoms relaxed, the pressure changes by +1.21 and −1.07 GPa, which is a bulk modulus of 57.1 GPa. Each 1% of volume changes a by 0.54%, b by 0.42% and c by 0.04%.", "The r²SCAN gap changes by +22 meV when squeezed and by −20 meV when stretched, so dE/d ln V is −1.06 eV and dE/dP is 18.5 meV per GPa.", "The least direct gap changes by +30 meV when squeezed and by −28 meV when stretched, so its dE/d ln V is −1.45 eV and its dE/dP is 25.3 meV per GPa.", "The remaining notes are on the crystal's structure and ground state.", "The crystal lies 63 meV per atom above another structure of this formula, one from the Materials Project in space group Cmcm too but with its atoms arranged differently."]}, "run_times": {"this_property": ["r²SCAN relaxation in a fixed cell, 6 runs (14 atoms, 192 k-points): from 4 s (1 step) to 13 s (5 steps) on 16 vCPUs (AMD EPYC), summing to 62 s.", "r²SCAN single point with band energies, 3 runs (14 atoms, 48 k-points): from 11 s to 12 s (both of those: bands at 34 k-points) on 4 vCPUs (AMD EPYC), summing to 34 s.", "Together these used 19 vCPU-minutes."]}}